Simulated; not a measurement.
{"formula": "Sr4O(SeO3)Se2", "space_group": "Pm", "property": "point defect", "of": {"defect": "S on O's site", "site": ["O", "1b", 0.6701, 0.5, 0.332]}, "method": {"name": "HSE06 supercell at one k-point, with the atoms held where r²SCAN left them after a search in PBEsol, and corrected for its size", "program": "VASP 6.6.1, with our DFT code for the band gap and the permittivities, and pydefect 0.10.1 for the correction", "known_error": "This sort of defect wasn't checked systematically, but donors' levels deeper than 0.1 eV were 0.3 eV from measured ones on average, and anion vacancies' 0.5 eV; it binds localised holes less deeply than our study in r²SCAN, by up to 2 eV in the widest gaps."}, "notes": ["VASP then ran HSE06 on six of the defect's structures and on the perfect cell, with the atoms held. Those are the states that were stable in r²SCAN or might become so, and the hybrid hasn't tested any other charge. The valence-band top is the perfect cell's highest level, moved by r²SCAN's step from its k-point to the true top, and the gap of 3.4 eV is HSE06's by our DFT code.", "An electron that might trap itself beside it wasn't sought. Only the nearest neighbours are listed, so longer bonds may be left out.", "The remaining notes are on the crystal's structure and ground state.", "The gap in r²SCAN is typically 20 to 30% too narrow, by our tests."], "caution": "Some of these results are doubtful; see the notes after them.", "structure": {"cell": {"a": 4.202, "b": 9.215, "c": 6.625, "beta": 108.35}, "sites": [["Sr", "1a", 0, 0, 0], ["Sr", "1b", 0.0506, 0.5, 0.0975], ["Sr", "2c", 0.7482, 0.2758, 0.4988], ["O", "1a", 0.8819, 0, 0.5886], ["O", "1b", 0.6701, 0.5, 0.332], ["O", "2c", 0.1809, 0.1422, 0.3557], ["Se", "1a", 0.2561, 0, 0.5379], ["Se", "2c", 0.4516, 0.2586, 0.8931]], "relaxed_in": "r²SCAN", "starting_structure": "a calculated one from the Alexandria database"}, "values": {"host_band_gap_eV": 3.35, "stable_charges": null, "transition_levels": [{"charges": "+2/0", "above_valence_band_eV": 0.7, "below_conduction_band_eV": 2.66}, {"charges": "0/-2", "above_valence_band_eV": null, "below_conduction_band_eV": null}]}, "ground_state": {"method": "r²SCAN", "program": "our DFT code", "energy_above_hull_meV_per_atom": 116, "magnetic_order": "none"}, "notes_on_the_results": {"notes": ["Charges from +4 to −2 were calculated, in a supercell of 55 atoms whose images lie 11.3 Å apart. There, at one mean-value k-point, away from Γ, VASP relaxed 24 defect structures with PBEsol, and then, with r²SCAN, the best at each charge that the defect held. A relaxation stops, often at its first step in the second functional, once it is predicted to gain under 4 meV more in the first or 8 meV in the second, and that gain is counted. One that runs out of steps may have up to 50 meV left. The size correction (after Kumagai and Oba) uses a static permittivity of 11.5 to 14.8 by axis. Of three sites it is on the one that is lowest at a charge of 0, by 0.36 and 1.56 eV in PBEsol. Its other charges were started only there, and on another site its levels may differ.", "The study in r²SCAN has these doubts. At a charge of −2 the last two electrons are bound hardly more deeply, if at all, than a pair that the perfect crystal holds by itself. So they may well be the host's, and that charge isn't counted. By this method a hole also traps itself in the perfect crystal, by 0.35 eV, so no more than the rest of its depth binds it to the defect. Whether a charge more negative than 0 is stable isn't known, since that turns on an energy that this method can't give. The hybrid ran only on its structures, so a level beside a charge of −2 isn't settled here either.", "As the Fermi level rises through the gap, the defect's charge seems to go from +2 to 0, then −2. (+2/0) lies 0.70 eV above the valence-band top and 2.66 eV below the conduction-band bottom. It takes more than one electron at once (negative U), and there the charge +1 lies 0.13 eV higher.", "At a charge of 0, it has 4 Sr at 2.66 to 2.89 Å, where O had 4 Sr at 2.32 to 2.58 Å. At a charge of −2, it has 4 Sr at 2.67 to 2.93 Å, where O had 4 Sr at 2.32 to 2.58 Å, and 2 O atoms have moved 0.7 to 0.9 Å off their sites. At a charge of +2, it has 1 Se at 2.25 Å, where O had 4 Sr at 2.32 to 2.58 Å (of which 4 Sr are now 2.78 to 3.14 Å away), and lies 1.0 Å off the site.", "At a charge of −2, HSE06 leaves a force of 0.8 eV/Å, net of any in the perfect cell, on an atom, so that state might gain up to some tenths of an eV by relaxing.", "HSE06 often makes so wide a gap too narrow, by a few tenths of an eV or, in the widest, by over 2 eV, so levels may lie further from one edge or both than is given, and one just inside the true gap may be missed.", "At one or more charges, the potentials at the distant atoms, on which the correction for the supercell's size is aligned, disagree among themselves. So that correction is unusually uncertain there, and the values that it's likeliest to spoil aren't given."]}, "run_times": {"this_property": ["Our DFT code, r²SCAN single point (11 atoms, 40 k-points): 14 s on 4 vCPUs (AMD EPYC).", "Our DFT code, HSE06 single point with band energies (11 atoms, 40 k-points, bands at 4 k-points): 97 s on 16 vCPUs (AMD EPYC).", "Our DFT code, r²SCAN single point with band energies (11 atoms, 90 k-points, bands at 4 k-points): 19 s on 4 vCPUs (AMD EPYC).", "Our DFT code, r²SCAN DFPT Γ-point phonons, permittivity and Born charges with their ground state (11 atoms, 60 k-points, further k-points of its own for the field's response): 40 s on 16 vCPUs (AMD EPYC).", "pydefect, finite-size charge corrections, 40 runs: 2 to 5 s each on 4 vCPUs, summing to 94 s.", "Its runs, timed or not, include those on the perfect crystal, and the semilocal search for the defect's structures."]}}